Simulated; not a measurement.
{"conductor": "NiSi (MnP type)", "space_group": "Pnma", "boundary": "(101) twin boundary", "disorientation_deg": 85, "guest": "B as an interstitial", "series": ["The resistance that guests add to the (101) twin boundary of NiSi (MnP type)", "The resistance that B adds to conductors' grain boundaries"], "method": "Landauer transmission at zero bias between two semi-infinite perfect crystals, from plane-wave PAW DFT in our DFT code, in r²SCAN, PBEsol and LAK (the meta-GGA of Lebeda, Aschebrock and Kümmel), all on one structure. The junction's potential comes from a slab of 425 atoms, with about 15 Å or more of each crystal, k-points that span 38 Å or more, a Gaussian smearing of 0.1 eV and no search for lower electronic states. Each crystal's potential comes from a bulk run of its own. The plane waves fade out smoothly around 480 eV in r²SCAN, 360 eV in PBEsol and 570 eV in LAK. The conductance per area, G, is averaged over the electrons' energies at 300 K, with the atoms at rest, and is summed over 304 inequivalent k-points in r²SCAN, which the program refined. With G₁ and G₂ the perfect crystals' ballistic conductances, the specific resistance is 1/G − (1/G₁ + 1/G₂)/2, a formula that takes the arriving electrons' directions to be randomised. 1 fΩ m² is 10⁻¹⁵ Ω m². Those sizes and methods are of the cell with 0.99 guests per nm². The clean boundary has the same cutoffs, in its own repeat.", "structure_found_by": "The clean boundary is flat, ordered and at 0 K. 978 trials on interatomic potentials, ranked by the learned potential PET-MAD, proposed its forms, at the crystal's own composition. r²SCAN relaxed the best in a periodic bicrystal, whose boundaries are about 13 Å apart, and this is the lowest that ended soundly, or the simplest that ties with it. It was then set between two perfect crystals at r²SCAN's lattice, which were held at the offset of that bicrystal's grains, and r²SCAN relaxed the 20 Å between them again, in a slab with about 7 Å or more of each. At 0.99 guests per nm², a learned potential proposed the guest's sites, r²SCAN relaxed 9 of them, and the lowest sound one was taken. Every cell was relaxed as a bicrystal with guests at one of its two boundaries, whose grains could part and slide, and then between perfect crystals as the clean one was. The guests are an ordered array, and not a random one. The dilute guest had no moment over 0.1 μB, so no cell has spin.", "tests": "On 15 ordered grain boundaries in 11 conductors, 25 Å of each crystal in the slab changed the resistance by at most 0.5%. Relaxing a region about 10 Å thicker around each of those boundaries changed its resistance by at most 2%. As a second code, SIESTA with TBtrans repeated 200 of our smaller ordered boundaries in PBEsol, on the same structures and by the same formula. Of those, 95 had a guest, and 183 were drawn at random. It gave no result on 2 more. Our DFT code's whole resistance differed from SIESTA's by a median 1.3%, and by at most 20%. In seven null tests, in which the guest was the host's own atom in a shaken supercell, the resistance came within 1.5% of the clean boundary's, and our margin for a real change is twice that. Without the refined run, what the guests add in the main method moved by a median 0.2% of the clean boundary's resistance, and by at most 3%, in 51 cells of 19 cases. A null test at copper's coherent twin was then 3.6% off, so without that run the margin is 7% at a boundary that reflects under a tenth.", "lab_check": "We found no usable measurement of what a known amount of an impurity adds to a boundary's resistance. On elemental metals' clean boundaries this method missed its lab check, as in earlier studies, since real polycrystals resisted up to several times as much.", "doubts": ["Some of these results are doubtful; see the notes after them."], "the_dilute_site": {"about": "In r²SCAN, PBEsol and RPBE, on r²SCAN's structures, scaled to each method's lattice, at a fixed length and at 0 K. A negative energy favours the boundary over the guest's lowest such site in the bulk. In 20 tests, twice the area moved such an energy by about 0.04 eV on average (3 to 6% of the mean size), and by 0.2 eV at most. The lab check above isn't of these energies.", "sort": "an added atom", "distance_from_the_boundary's_plane_A": 0.19}, "by_coverage": [{"guests_per_nm2": 0.99, "guests'_spacing_along_their_rows_and_between_those_A": [10.1, 10.0], "doubts": ["Some of these results are doubtful; see the notes after them."], "results": {"r²SCAN": {"specific_resistance_fOhm_m2": 1.46, "conductance_per_fOhm_m2": 0.3266, "perfect_crystal's_ballistic_conductance_per_fOhm_m2": 0.624, "percent_of_channels_reflected": 47.6, "program's_estimate_of_the_k_sum's_error_in_the_conductance_percent": 0.9}, "PBEsol": {"specific_resistance_fOhm_m2": 1.4, "conductance_per_fOhm_m2": 0.3349, "perfect_crystal's_ballistic_conductance_per_fOhm_m2": 0.632, "percent_of_channels_reflected": 47.0, "program's_estimate_of_the_k_sum's_error_in_the_conductance_percent": 0.9}, "LAK": {"specific_resistance_fOhm_m2": 1.53, "conductance_per_fOhm_m2": 0.3176, "perfect_crystal's_ballistic_conductance_per_fOhm_m2": 0.618, "percent_of_channels_reflected": 48.6, "program's_estimate_of_the_k_sum's_error_in_the_conductance_percent": 0.8}}, "clean_boundary's_specific_resistance_fOhm_m2": {"r²SCAN": 1.67, "PBEsol": 1.61, "LAK": 1.75}, "added_resistance_fOhm_m2": {"r²SCAN": -0.22, "PBEsol": -0.2, "LAK": -0.22}, "added_as_percent_of_the_clean": {"r²SCAN": -13, "PBEsol": -13, "LAK": -13}, "agreement": "All 3 methods with a value have it lower the resistance, by 13%.", "in_r²SCAN": {"guest's_neighbours_within_1.25_times_its_shortest_bonds_A": {"Ni": [2.02, 2.02, 2.09, 2.2, 2.2], "Si": [2.14, 2.3]}, "widening_over_the_clean_boundary_A": 0.02, "grains'_slide_from_the_start_A": 0.02, "largest_change_in_a_distance_under_3.5_A_from_the_start_A": 0.01, "guest's_Bader_charge_e": -0.51}, "notes_on_the_results": {"doubts": ["In r²SCAN and PBEsol and LAK this cell or the clean one lacks the second, refined self-consistent run, so their difference is less sure."]}}], "the_boundary": {"about": "In r²SCAN, for the clean boundary in the periodic bicrystal. A bond joins unlike atoms within 2.94 Å. An atom is disturbed if its neighbours lie, as a root mean square, over a tenth of the shortest bond from their places in either grain.", "lattice_constants_A": [5.111, 3.345, 5.569], "energy_J_m2": 0.573, "excess_volume_A3_per_A2": 0.15, "repeat's_area_A2": 50.6, "the_boundary's_plane_is": "a glide plane", "disturbed_atoms_per_nm2": 39.6, "net_bonds_missing_per_nm2": 7.9, "shortest_distances_A": {"bicrystal": {"Ni–Ni": 2.54, "Ni–Si": 2.23, "Si–Si": 2.62}, "bulk": {"Ni–Ni": 2.64, "Ni–Si": 2.26, "Si–Si": 2.65}}}, "structure_at_0.99_guests_per_nm2": {"guest's_place_among_the_atoms_between_counted_from_0": 83, "repeat_in_the_plane_A": [[6.6893, 7.5588, 0.0], [-6.6893, 7.5588, 0.0]], "lower_crystal": {"fills_the_heights_below_A": 3.571, "vectors_A": [[3.3447, 0.0, 0.0], [0.0, 7.5588, 0.0], [0.0, -3.4559, 3.7655]], "atoms_A": [["Ni", 5.852, 11.925, 5.52], ["Ni", 7.525, 8.199, 5.463], ["Ni", 7.525, 6.972, 7.805], ["Ni", 5.852, 10.699, 7.863], ["Si", 5.852, 8.849, 3.885], ["Si", 7.525, 10.409, 6.303], ["Si", 7.525, 10.048, 9.441], ["Si", 5.852, 8.489, 7.022]]}, "atoms_between_A": [["Si", -0.839, 1.292, 3.885], ["Si", -0.835, 8.848, 3.885], ["Si", -4.18, 8.851, 3.885], ["Si", 2.506, 8.848, 3.885], ["Ni", 0.835, 2.868, 4.046], ["Ni", 0.835, 10.424, 4.048], ["Ni", -2.507, 10.424, 4.047], ["Ni", -2.512, 2.866, 4.047], ["Ni", -0.837, 6.597, 4.098], ["Ni", 5.85, 6.599, 4.097], ["Ni", 2.508, 6.597, 4.098], ["Ni", -4.18, 6.599, 4.097], ["Ni", -5.854, 8.202, 5.465], ["Ni", 0.836, 8.195, 5.473], ["Ni", -2.503, 8.201, 5.475], ["Ni", 4.174, 8.201, 5.475], ["Ni", -0.841, 4.366, 5.521], ["Ni", -0.836, 11.918, 5.517], ["Ni", 2.512, 4.366, 5.521], ["Ni", 2.507, 11.918, 5.516], ["Si", 0.835, 5.939, 5.671], ["Si", 0.835, 13.499, 5.653], ["Si", 4.181, 5.949, 5.678], ["Si", -2.51, 5.949, 5.678], ["Si", 0.836, 2.857, 6.31], ["Si", 0.836, 10.4, 6.311], ["Si", -2.501, 10.413, 6.314], ["Si", -2.518, 2.854, 6.314], ["Si", 5.847, 8.493, 7.029], ["Si", -4.176, 8.493, 7.029], ["Si", -0.837, 8.479, 7.051], ["Si", 2.508, 8.479, 7.051], ["Si", -0.833, 12.943, 7.629], ["Si", -4.186, 5.384, 7.629], ["Si", -0.848, 5.396, 7.644], ["Si", 2.519, 5.396, 7.644], ["Ni", -5.854, 6.974, 7.761], ["Ni", 0.836, 6.969, 7.799], ["Ni", 4.194, 6.973, 7.829], ["Ni", -2.523, 6.973, 7.829], ["Ni", -0.842, 3.134, 7.871], ["Ni", 2.513, 3.134, 7.871], ["Ni", -0.824, 10.687, 7.882], ["Ni", 2.495, 10.687, 7.882], ["Ni", 0.836, 4.752, 9.186], ["Ni", 4.2, 4.772, 9.194], ["Ni", -2.529, 4.772, 9.194], ["Ni", 0.836, 12.279, 9.2], ["Ni", -4.185, 8.475, 9.301], ["Ni", 5.857, 8.475, 9.301], ["Ni", -0.843, 8.474, 9.319], ["Ni", 2.514, 8.474, 9.319], ["Si", -2.503, 10.038, 9.438], ["Si", 4.174, 10.038, 9.438], ["Si", 0.836, 2.49, 9.459], ["Si", 0.836, 10.031, 9.528], ["Si", -5.854, 6.914, 9.964], ["Si", 0.836, 6.954, 10.039], ["Si", 4.231, 6.982, 10.145], ["Si", -2.56, 6.982, 10.145], ["Si", 2.527, 5.061, 10.726], ["Si", -0.855, 5.061, 10.726], ["Si", -0.832, 12.584, 10.764], ["Si", -4.186, 5.025, 10.764], ["Ni", -2.519, 11.075, 11.42], ["Ni", -2.499, 3.516, 11.42], ["Si", -4.205, 9.546, 11.462], ["Si", -0.813, 1.987, 11.462], ["Ni", 0.836, 3.605, 11.47], ["Si", -0.846, 9.514, 11.523], ["Si", 2.517, 9.514, 11.523], ["Ni", 0.836, 11.111, 11.602], ["Ni", 2.437, 7.198, 11.624], ["Ni", -0.765, 7.198, 11.624], ["Ni", 6.102, 7.223, 11.686], ["Ni", -4.43, 7.223, 11.686], ["Ni", 2.728, 4.925, 12.978], ["Ni", -1.057, 4.925, 12.978], ["Ni", -3.874, 4.897, 12.997], ["Ni", -1.144, 12.456, 12.997], ["Si", 4.208, 6.836, 13.034], ["Si", -2.537, 6.836, 13.034], ["Si", 0.836, 6.282, 13.097], ["B", -5.853, 8.036, 13.147], ["Si", 0.836, 13.459, 13.172], ["Si", 0.836, 2.747, 13.513], ["Si", 0.836, 9.895, 13.569], ["Si", -2.527, 10.608, 13.622], ["Si", -2.491, 3.049, 13.622], ["Ni", -4.022, 8.719, 13.663], ["Ni", -0.996, 1.16, 13.663], ["Ni", -1.119, 8.69, 13.681], ["Ni", 2.791, 8.69, 13.681], ["Ni", -0.726, 10.921, 15.035], ["Ni", 2.398, 10.921, 15.035], ["Ni", -0.735, 3.413, 15.056], ["Ni", 2.406, 3.413, 15.056], ["Ni", -5.854, 7.264, 15.084], ["Ni", 0.836, 7.337, 15.106], ["Si", 2.509, 5.733, 15.146], ["Si", -0.838, 5.733, 15.146], ["Si", -0.853, 13.229, 15.185], ["Si", -4.165, 5.67, 15.185], ["Ni", 4.211, 7.28, 15.236], ["Ni", -2.54, 7.28, 15.236], ["Si", 2.525, 8.771, 15.927], ["Si", -0.853, 8.771, 15.927], ["Si", -4.187, 8.797, 15.931], ["Si", -0.83, 1.238, 15.931], ["Si", -2.506, 10.714, 16.545], ["Si", -2.512, 3.155, 16.545], ["Si", 0.836, 10.675, 16.642], ["Si", 0.836, 3.119, 16.649], ["Si", 0.836, 6.232, 17.148], ["Si", 0.836, 13.772, 17.172], ["Si", 4.185, 6.22, 17.216], ["Si", -2.513, 6.22, 17.216], ["Ni", 2.506, 4.669, 17.352], ["Ni", -0.834, 4.669, 17.352], ["Ni", -0.84, 12.205, 17.361], ["Ni", 2.512, 12.205, 17.361], ["Ni", -5.854, 8.469, 17.468], ["Ni", 0.836, 8.476, 17.47], ["Ni", -2.519, 8.505, 17.481], ["Ni", 4.19, 8.505, 17.481], ["Ni", 2.505, 6.87, 18.781], ["Ni", -0.834, 6.87, 18.782], ["Ni", -4.187, 6.869, 18.791], ["Ni", 5.858, 6.869, 18.791], ["Ni", -2.508, 3.152, 18.843], ["Ni", -2.511, 10.71, 18.843], ["Ni", 0.836, 10.709, 18.877], ["Ni", 0.836, 3.156, 18.882], ["Si", 2.51, 9.128, 19.026], ["Si", -4.184, 9.13, 19.029], ["Si", -0.839, 9.128, 19.026], ["Si", -0.834, 1.571, 19.029], ["Si", 2.509, 4.669, 19.62], ["Si", -0.838, 4.669, 19.62], ["Si", 2.511, 12.223, 19.627], ["Si", -0.84, 12.223, 19.627], ["Si", 0.836, 14.144, 20.355], ["Si", 0.836, 6.591, 20.35], ["Si", 4.179, 6.592, 20.349], ["Si", -2.508, 6.592, 20.349], ["Si", 0.835, 2.123, 20.997], ["Si", 0.836, 9.678, 20.998], ["Si", 4.179, 9.686, 20.99], ["Si", -2.508, 9.686, 20.99], ["Ni", 5.852, 8.101, 21.144], ["Ni", -0.838, 8.101, 21.145], ["Ni", 2.509, 8.101, 21.145], ["Ni", -4.181, 8.101, 21.144], ["Ni", 0.836, 11.935, 21.195], ["Ni", 0.836, 4.381, 21.194], ["Ni", -2.512, 11.939, 21.191], ["Ni", -2.506, 4.381, 21.191], ["Ni", -0.837, 2.776, 22.566], ["Ni", -0.838, 10.336, 22.567], ["Ni", 2.508, 10.336, 22.567], ["Ni", -4.181, 10.335, 22.566], ["Ni", -5.854, 6.605, 22.618], ["Ni", 0.835, 6.606, 22.616], ["Ni", 4.18, 6.606, 22.617], ["Ni", -2.509, 6.606, 22.617], ["Si", -0.838, 12.588, 22.778], ["Si", -0.836, 5.029, 22.778], ["Si", 2.507, 5.029, 22.778], ["Si", -4.181, 5.029, 22.778]], "upper_crystal": {"fills_the_heights_above_A": 23.093, "vectors_A": [[-3.3447, 0.0, 0.0], [0.0, -7.5588, 0.0], [0.0, 3.4559, 3.7655]], "atoms_A": [["Ni", 7.525, 3.152, 18.858], ["Ni", 5.852, 6.879, 18.8], ["Ni", 5.852, 8.105, 21.143], ["Ni", 7.525, 4.379, 21.201], ["Si", 7.525, 6.228, 17.222], ["Si", 5.852, 4.669, 19.641], ["Si", 5.852, 5.029, 22.779], ["Si", 7.525, 6.589, 20.36]]}}, "notes_on_the_results": {"doubts": ["Few or none of the search's random starts led straight to this form, so a lower one may well exist."]}, "run_times": ["r²SCAN relaxation between two leads, in our DFT code (148 atoms): 13 s on one H200.", "r²SCAN relaxation of a bicrystal and its third vector, in our DFT code, 2 runs (224 to 225 atoms): 136 to 204 s each on 32 vCPUs (Intel Xeon).", "r²SCAN relaxation between two leads, in our DFT code (297 atoms): 763 s on 32 vCPUs (Intel Xeon).", "r²SCAN transmission in our DFT code (425 atoms): 609 s on one H100.", "PBEsol transmission in our DFT code (425 atoms): 469 s on one H100.", "LAK transmission in our DFT code (425 atoms): 891 s on one H100.", "r²SCAN transmission in our DFT code (212 atoms): 3,014 s on 32 vCPUs (Intel Xeon).", "PBEsol transmission in our DFT code (212 atoms): 3,132 s on 32 vCPUs (AMD EPYC 9755).", "LAK transmission in our DFT code (212 atoms): 4,368 s on 32 vCPUs (AMD EPYC 9755)."]}